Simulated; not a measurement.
{"formula": "BaNiO3", "space_group": "P6_3/mmc", "property": "core-level shift in X-ray photoemission", "of": {"line": "Ni 2p", "reference": "NiAl, in space group 221"}, "method": {"name": "r²SCAN without a U or spin–orbit coupling, with a core electron taken out of one atom in a supercell of 60 atoms, and the valence electrons relaxed (ΔSCF). Our own script subtracts the reference crystal's result", "program": "VASP 6.6.1, with our DFT code and pydefect 0.10.1 for a charged supercell's images", "known_error": "In our tests on 16 lines of oxides with a gap, 11 shifts were 0.4 to 1.5 eV above the measured ones, by 1.1 on average, and the others, which were Ti's and those of the narrow-gap Bi₂O₂Se, were up to 0.8 below them."}, "notes": ["The hole leaves the supercell charged. The screening part includes a correction of +0.41 eV for its periodic images, with the electrons' permittivity of 4.4 to 7.8 that our DFT code gives in r²SCAN.", "Counted from the valence band's top, as the known error's measurements of such crystals are too, a shift tells as much of that top as of the atom's charge. Counted from the Fermi level, as most spectra are, the line would lie higher by up to that top's real distance from the conduction band. The top is r²SCAN's, whose error differs between kinds of state, so a small shift between two crystals with unlike tops may be the functional's.", "A positive shift is a higher binding energy than the reference's. The initial-state part is from the level's depth in the ground state, and the screening part is positive where the hole is screened less well than in the reference. Satellites, vibrations and surfaces are left out.", "The level's depth is from the crystal's own cell, and the screening part from two runs of the supercell with the same settings, with the hole and without. There the hole's atom is a species of its own, and the others may have softer PAW files.", "The reference was calculated at its measured structure.", "The remaining notes are on the crystal's structure and ground state.", "In a compound of low-spin Fe, Co or Ni without moments, the gap in r²SCAN+U can be too wide as well as too narrow."], "values": {"binding_energy_from_the_valence_band_top_eV": 854.95, "binding_energy_shift_eV": 2.15, "initial_state_part_eV": 1.19, "screening_part_eV": 0.96, "counted_from": "the valence band's top", "reference_counted_from": "the Fermi level"}, "structure": {"cell": {"a": 5.65, "c": 4.779}, "sites": [["Ba", "2c", "1/3", "2/3", 0.25], ["Ni", "2a", 0, 0, 0], ["O", "6h", 0.8531, 0.7062, 0.25]], "relaxed_in": "r²SCAN+U (U = 2.4 eV on Ni)", "starting_structure": "a calculated one from the Materials Project"}, "ground_state": {"method": "r²SCAN+U", "program": "our DFT code", "energy_above_hull_meV_per_atom": 0, "magnetic_order": "none"}, "notes_on_the_results": {"notes": ["The remaining notes are on the crystal's structure and ground state.", "The crystal's relaxation began in space group P6_3mc with 10 atoms in the primitive cell, and ended within 0.03 Å of the higher symmetry of space group P6_3/mmc."]}, "run_times": {"this_property": ["Our DFT code, r²SCAN DFPT permittivity and Born charges with their ground state (10 atoms, 150 k-points, 150-point k-mesh for the density and further k-points of its own for the field's response): 8 s on 16 vCPUs (AMD EPYC).", "pydefect, image-charge correction: 2 s on 4 vCPUs (AMD EPYC).", "Its runs, timed or not, include those on its reference."]}}